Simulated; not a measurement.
{"formula": "Cs3HoEr2S6", "space_group": "C2/m", "property": "relaxed structure and formation energy", "method": {"name": "r²SCAN+rVV10", "program": "our DFT code"}, "notes": ["A learned potential took the relaxation's first steps, and DFT finished it. No distortion of lower symmetry was looked for, except any that an order of spins or orbitals brings, so the crystal may be unstable against one.", "The hull is built from a list of measured and predicted phases of these elements, in the same method. Most of those were relaxed by a learned potential and then loosely by DFT, which in a few left the potential's cell as it was.", "A label such as Cs1 counts that element's sites, in the structure's order.", "The formation energy is relative to bcc Cs, hcp Ho (taken without spin, though weak 5d moments would lower that metal by about 20 meV per atom in r²SCAN with 4f frozen), hcp Er (taken without spin, though weak 5d moments would lower that metal by about 20 meV per atom in r²SCAN with 4f frozen) and orthorhombic S₈.", "Our list of phases has no other structure of this formula, so none was compared.", "Ho and Er are calculated as trivalent, with their 4f electrons held in the core, so those moments and levels are left out. Their PAW files are pslibrary's, regenerated with an added f projector that was set by agreement with VASP.", "Holding 4f in the core leaves false steps in formation energy from one lanthanide to the next. The energy above the hull mostly cancels these steps. A frozen 4f shell overstates the lanthanides' contraction. In our r²SCAN tests against measured cells, insulators' volumes were typically 2% too large with Pr or Nd and 1 to 2% too small with Dy to Tm, against 0.5% too large with Y, La or Lu.", "The gap in r²SCAN+rVV10 is usually too narrow, but the 4f levels that are left out, above all Pr's and Tb's, can really lie inside a wide gap, and make the real one narrower still."], "values": {"formation_energy_eV_per_atom": -2.177, "energy_above_hull_meV_per_atom": 3, "band_gap_eV": 2.41, "gap_is_direct": false, "least_direct_gap_eV": 2.75, "density_g_per_cm3": 5.38, "volume_Å3_per_atom": 28.04, "magnetic_order_without_4f_moments": "none", "dimensions_of_bonding": 3, "is_polar": false, "nearest_neighbours_Å": {"Er–S": 2.74, "Ho–S": 2.75, "Cs–S": 3.44}, "neighbours": {"Cs1": "6 S (2 at 3.44 and 4 at 3.45 Å)", "Cs2": "6 S at 3.45 Å", "Ho": "6 S at 2.75 Å [HoS₆ octahedron, angles 85 to 95°]", "Er": "6 S at 2.74 Å [ErS₆ octahedron, angles 85 to 94°]", "S1": "2 Er at 2.74 Å, 1 Ho at 2.75 Å and 3 Cs (1 at 3.44 and 2 at 3.45 Å)", "S2": "2 Er at 2.74 Å, 1 Ho at 2.75 Å and 3 Cs at 3.45 Å"}, "lowest_mixture_of_other_formulas": [{"formula": "CsErS2", "space_group": "P6_3/mmc", "share_of_atoms": 0.667, "formation_energy_eV_per_atom": -2.178, "structure_is_by_analogy": true}, {"formula": "CsHoS2", "space_group": "P6_3/mmc", "share_of_atoms": 0.333, "formation_energy_eV_per_atom": -2.181, "structure_is_from": "the Materials Project"}], "energy_above_that_mixture_meV_per_atom": 3}, "structure": {"cell": {"a": 6.964, "b": 12.062, "c": 8.34, "beta": 106.16}, "sites": [["Cs", "2a", 0, 0, 0], ["Cs", "4g", 0, 0.3335, 0], ["Ho", "2d", 0, 0.5, 0.5], ["Er", "4h", 0, 0.1667, 0.5], ["S", "4i", 0.226, 0, 0.6815], ["S", "8j", 0.2277, 0.3328, 0.6816]], "relaxed_in": "r²SCAN+rVV10", "before_relaxation": {"source": "a calculated one from the Alexandria database", "space_group": "C2/m", "cell": {"a": 7.062, "b": 12.232, "c": 8.394, "beta": 106.28}, "sites": [["Cs", "2a", 0, 0, 0], ["Cs", "4g", 0, 0.3334, 0], ["Ho", "2d", 0, 0.5, 0.5], ["Er", "4h", 0, 0.1667, 0.5], ["S", "4i", 0.2258, 0, 0.6804], ["S", "8j", 0.2273, 0.3328, 0.6804]]}}, "notes_on_the_results": {"notes": ["Through its 6 S, Ho shares edges with 6 Er. Through its 6 S, Er shares edges with 3 Ho and 3 Er. That count leaves out Cs.", "No moments survive from a start with parallel spins.", "The band gap is indirect, from Γ to the zone-boundary point k = (0.5, 0.5, −0.5). The least direct gap lies at a point near k = (0.5, 0.39, −0.5). Here k is in the reciprocal axes of the conventional cell."], "on_the_method": {"known_error": "On compounds with a large volume per atom in our tests, it missed measured formation enthalpies by 0.06 eV per atom and volumes by 1.7% on average. Its competing phases and elements may have used any of our builds. Put on one zero, their energies agreed within 0.13 meV per atom in nine of ten, but about one magnetic run in fifty ended in another state."}}, "run_times": {"relaxation_and_ground_state": ["The learned potential PET-OMat, first guess at the structure, which DFT may not use (12 atoms): 7 s on 4 vCPUs (AMD EPYC).", "Our DFT code, r²SCAN+rVV10 single point (12 atoms, 30 k-points, spin-polarised): 24 s on 4 vCPUs (Intel Xeon).", "Our DFT code, r²SCAN+rVV10 single point (12 atoms, 108 k-points): 12 s on 16 vCPUs (Intel Xeon).", "Our DFT code, r²SCAN+rVV10 relaxation (12 atoms, 30 k-points, 4 steps): 9 s on 16 vCPUs (Intel Xeon).", "Our DFT code, r²SCAN+rVV10 single point with band energies, 3 runs (12 atoms, 30 k-points): from 10 s (bands at 36 k-points) to 13 s (bands at 51 k-points) on 16 vCPUs (Intel Xeon), summing to 35 s.", "Together these used 17 vCPU-minutes."]}}